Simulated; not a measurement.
{"formula": "C20H28Cu3N4O16", "space_group": "P-1", "property": "Bader charges", "method": {"name": "r²SCAN+rVV10, with Bader's analysis of the density", "program": "our DFT code", "known_error": "In our tests on over 100 crystals, our DFT code's and VASP's mean charges of an element differed by 0.01 e in the median, and by about 0.3 e at most, in perchlorates, where our DFT code's match a calculation with all the electrons."}, "notes": ["Sites are numbered by element in the order of the structure's list, and are given only where an element's atoms differ by 0.05 e or more.", "A Bader charge is not an oxidation state: in a salt it's usually smaller, and in an alloy it also counts how the atoms share the space.", "Our own script averages the atoms' charges, and gives any maximum of the density on a bond between two like atoms of a non-metal or metalloid to those atoms.", "The remaining notes are on the crystal's structure and ground state.", "r²SCAN binds monovalent Cu in oxides too weakly against divalent Cu and the metal, by about 0.1 eV for each Cu atom in our test against measurement. So it makes Cu₂O unstable against CuO and Cu, though the real one is stable.", "Without a U, the gap in r²SCAN+rVV10 of a compound with moments on an open d shell can be several times too narrow.", "r²SCAN+rVV10 can choose the wrong magnetic order, or give one to a crystal that really has none."], "caution": "The crystal's structure or ground state is in some doubt; see the notes after the results.", "values": {"mean_charges_e": {"N": -1.23, "H": 0.28, "Cu": 1.22, "C": 0.65, "O": -1.23}, "charges_of_unlike_sites_e": {"N1": -1.13, "N2": -1.33, "H1": 0.08, "H2": 0.45, "H3": 0.45, "H4": 0.03, "H5": 0.02, "H6": 0.08, "H7": 0.15, "H8": 0.64, "H9": 0.63, "H10": 0.07, "H11": 0.58, "H12": 0.62, "H13": 0.1, "H14": 0.1, "Cu1": 1.27, "Cu2": 1.19, "C1": 0.33, "C2": 1.72, "C3": 0.02, "C4": 1.75, "C5": 0.53, "C6": -0.02, "C7": -0.01, "C8": 1.73, "C9": -0.05, "C10": 0.49, "O1": -1.21, "O2": -1.21, "O3": -1.22, "O4": -1.25, "O5": -1.26, "O6": -1.23, "O7": -1.25, "O8": -1.23}, "mean_basin_volumes_Å3": {"N": 12.7, "H": 4.5, "Cu": 9.5, "C": 8.4, "O": 16.9}}, "structure": {"cell": {"a": 7.559, "b": 8.784, "c": 10.204, "alpha": 98.8, "beta": 90.23, "gamma": 100.88}, "sites": [["N", "2i", 0.0003, 0.5928, 0.314], ["N", "2i", 0.3706, 0.7645, 0.3137], ["H", "2i", 0.0278, 0.1874, 0.7319], ["H", "2i", 0.0627, 0.452, 0.7764], ["H", "2i", 0.0695, 0.4757, 0.6237], ["H", "2i", 0.1003, 0.9536, 0.5026], ["H", "2i", 0.1501, 0.2441, 0.5939], ["H", "2i", 0.1536, 0.7737, 0.5251], ["H", "2i", 0.265, 0.0373, 0.8136], ["H", "2i", 0.2802, 0.5375, 0.9549], ["H", "2i", 0.2848, 0.7941, 0.966], ["H", "2i", 0.3192, 0.1339, 0.4172], ["H", "2i", 0.3752, 0.9336, 0.0724], ["H", "2i", 0.3685, 0.5785, 0.8216], ["H", "2i", 0.3947, 0.8103, 0.7041], ["H", "2i", 0.4276, 0.3074, 0.8021], ["Cu", "1a", 0, 0, 0], ["Cu", "2i", 0.2484, 0.5449, 0.3152], ["C", "2i", 0.0225, 0.2438, 0.6443], ["C", "2i", 0.1034, 0.2328, 0.2053], ["C", "2i", 0.1328, 0.8456, 0.45], ["C", "2i", 0.1667, 0.3012, 0.0783], ["C", "2i", 0.3011, 0.8849, 0.3764], ["C", "2i", 0.3873, 0.0554, 0.7598], ["C", "2i", 0.3817, 0.0396, 0.3693], ["C", "2i", 0.444, 0.524, 0.5612], ["C", "2i", 0.4607, 0.9299, 0.6989], ["C", "2i", 0.4771, 0.2062, 0.753], ["O", "2i", 0.0295, 0.0899, 0.1887], ["O", "2i", 0.1312, 0.2071, 0.9708], ["O", "2i", 0.1292, 0.3199, 0.3155], ["O", "2i", 0.2465, 0.4405, 0.0908], ["O", "2i", 0.2764, 0.6015, 0.8842], ["O", "2i", 0.2764, 0.9007, 0.0081], ["O", "2i", 0.2971, 0.5613, 0.5405], ["O", "2i", 0.4883, 0.4777, 0.3253]], "relaxed_in": "r²SCAN+rVV10", "starting_structure": "a measured one from the Crystallography Open Database"}, "ground_state": {"method": "r²SCAN+rVV10", "program": "our DFT code", "energy_above_hull_meV_per_atom": 167, "magnetic_order": "ferrimagnetic", "kind_of_order_is_decided_in_this_method": false}, "notes_on_the_results": {"notes": ["The basins leave out 2% of the cell, where the density is under 0.001 electrons per bohr³.", "The remaining notes are on the crystal's structure and ground state.", "The magnetic order is undecided, since the lowest states are too close to rank with confidence."]}, "run_times": {"this_property": ["Our DFT code, r²SCAN+rVV10 single point with Bader charges (71 atoms, 64 k-points, spin-polarised): 2.5 min on 16 vCPUs (AMD EPYC)."]}}